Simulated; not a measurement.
{"defect": "C in place of N", "passivant": "H", "place": "1.4 Å into the GaN from interface 1, the Ga face, (0001), of GaN under Si₃N₄", "stack": "Si₃N₄ on the polar faces of GaN", "series": ["H beside C on the N site of GaN in a stack of Si₃N₄ on the polar faces of GaN, by its depth at interface 1, the Ga face, (0001), of GaN under Si₃N₄"], "model": "The clean cell has 292 atoms and is 11.5 × 11.5 Å in the plane. It repeats 12 Å of GaN and 11 Å of amorphous Si₃N₄, with no vacuum. In the plane the GaN has r²SCAN's lattice constant (a = 3.184 Å). The film is one small network of about 3.0 g/cm³, which stands in for the glass. 10% of its atoms are H, which its band edges and permittivity leave out. Interface 1 has 13 Ga–N bonds to the film. Interface 2 has seven N–Si bonds to the film, with three threefold N atoms left unbonded to it. Both faces' bonding was chosen by counting electrons, to fill every bond and to offset the crystal's polarisation. In r²SCAN the highest filled level, which lies mostly on N in the film, is 0.4 eV over the channel's valence edge. The cell has one twofold N atom, five fourfold N atoms and one fivefold Si atom. The cell is one of 48 networks that were annealed by switching bonds under a model of springs, with 21 H atoms on chosen sorts of site. The learned potential PET-MAD relaxed the lowest, and r²SCAN chose among eight for a low energy, a clean gap, a small field in the channel and a usual density. The cell was aged until 47 anneals and pushes with PET-MAD proposed nothing that r²SCAN put 0.01 eV lower. r²SCAN then relaxed its atoms and its period. A real interface has many local structures, and this is only one.", "method": "Plane-wave PAW DFT in our DFT code, with waves that fade out about a cutoff of 510 eV and end at 561, the one k-point (¼, ¼, ¼) and 0.01 eV of Gaussian smearing. The meta-GGA r²SCAN and the screened hybrid HSE06 each relaxed all the atoms, at a fixed lattice. The learned potential PET-MAD, which knows no charge, relaxed 52 starts of the bare defect and 80 with the passivant, and proposed their forms. Rough neutral single points, and then the relaxed states' orbitals, suggested which charges could be stable with the Fermi level between about 0.0 and 4.8 eV on HSE06's scale below. No charge past ±4 was tried, nor past ±2 in a cell that differs from the clean one only by an O atom or an added H. r²SCAN relaxed the likeliest forms, and any that were built by rule, with the charge +3, +2, +1, 0 or −1 when bare and +1 or 0 with the passivant. In each charge that the bare defect or the passivated one held, it also relaxed any new form among the lowest two that another learned potential found from those forms and 32 or more distortions. For the bare and the passivated defect that search had two rounds, whose starts and forms are counted together, repeats included. The second had more and other distortions, and handed up to twice as many forms to r²SCAN. HSE06 relaxed the lowest of them, and further starts. Each charge's lowest state was then solved again with a free spin and a search for lower electronic states. A charge counts only if it stays at the defect, and its periodic images are removed by this study's own solution of Komsa and Pasquarello's model for layered dielectrics. The single points are only of the charges that HSE06 holds. So small a cell can't show a shallow level. A layer's band edges are calculated apart, in the same functional on a k-mesh, and lined up by the potential at its inner atoms. They are the bulk material's, and lack a thin layer's confinement, though a monolayer's are those of the lone sheet. A crystal's have r²SCAN's shift from spin–orbit coupling, which nothing else has, and a glass's lie in the tails of its bands. No energy has vibrations or temperature.", "known_errors": "Against 10 measured activation energies of H₂'s reaction with dangling bonds and of the H's loss, with zero-point terms, HSE06 was 0.35 eV off on average (16% of their size). That missed our marks, but beat predicting no change between like cases. The others' mean misses were: HISS 0.36 eV (17%), r²SCAN 0.39 eV (18%). At the Si and Ge of a channel, its barriers counted from H₂ in the gas were on average 0.33 eV too low (21%), and its energies to free an H atom 0.48 eV too high (18%). Some of the measured barriers count from H₂ dissolved in the oxide, which could move that first error by 0.1 eV (6%) either way. Those are all in Si, SiGe, SiC or SiO₂, and no other material's, passivant's or step's energy was checked. r²SCAN's anharmonic X–H stretches were on average 2.6% from 12 measured ones, some of them on free surfaces. That failed our check, as it did no better between like cases than predicting no change. Against 10 measured levels of dangling bonds at Si and SiC under SiO₂, HSE06 was 0.58 eV off on average (28% of the gap). That failed our check, as it did no better between like cases than predicting no change. On Si its +1/0 levels were on average 0.31 eV too low (28%), and its 0/−1 levels 0.13 eV too high (12%). On SiC those of a C adatom over a second-layer C, which may not be the measured centre, were 2.01 eV too high (62%). On the hollow site, which was tried afterwards, its +1/0 level was 0.43 eV too low (13%), and its 0/−1 level 0.92 eV too high (28%). Against 46 measured levels of main-group defects in bulk crystals, placed in the middle of such stacks' channels, HSE06 gave a value for 43, and was 0.13 eV off on average (7% of the gap). That missed our marks, but beat predicting no change between like cases. Against 24 measured levels of transition metals placed likewise, HSE06 was 0.18 eV off on average (13% of the gap). That passed our check. Against 9 measured levels in insulators, which are less surely assigned, HSE06 gave a value for 7, and was 0.54 eV off on average (8% of the insulator's calculated gap), mostly too low. That missed our marks, but beat predicting no change between like cases. Against 36 measured valence offsets at insulators, HSE06 was 0.73 eV off on average (36% of their size), mostly too low. That missed our marks, but beat predicting no change between like cases. HSE06's isotropic hyperfine couplings were a median of 22% from 9 measured ones. That missed our marks, but beat predicting no change between like cases. This stack's HSE06 barrier for holes from amorphous Si₃N₄ into GaN, at its (0001) face, is 0.10 eV (23%) over the median of 4 laboratories' measurements, which span 1.6 eV. This stack's HSE06 barrier for holes from GaN into amorphous Si₃N₄, at its (000-1) face, is 0.51 eV (11% of the latter layer's calculated gap) under the median of 2 laboratories' measurements. At the nitride's K centre (a dangling bond on Si with three N behind it), HSE06 had the neutral's spin on that Si, as measured, at 6 of 6 sites, and the measured negative U at 2 of 6 sites (with no value at 1). The mean of its two levels was 1.22 eV too low (27% of the gap). This is no independent check. A 4×4 k-mesh moved r²SCAN's formation energies of seven defects by up to 0.03 eV (about 1%) in a stack on Si that is 12 Å wide, and a Si vacancy's by 0.18 eV (about 5%) in one of 11 Å. The search for forms had one round unless the method says two, and it can miss a lower one, above all in a glass. After one round, a harder search put some charge over 0.1 eV lower in r²SCAN in 18 of 70 random defects, by 0.55 eV on average (19% of those formation energies) and up to 1.3. After two, a third round did so in 8 of 50 others, by 0.47 eV on average (23% of those formation energies) and up to 1.0. A state with fewer than two unpaired electrons had our DFT code's light search for lower electronic states, and its standard one lowered none of 180 such states. In 139 defects, VASP's r²SCAN levels on the same structures differed by 0.02 eV on average (0.8% of the first layer's HSE06 gap). In 73 cases drawn at random, a wider search from another seed found a passivated form over 0.1 eV lower in r²SCAN for 21, by up to 3.44 eV (74% of its binding energy). In 69 cases, VASP's r²SCAN binding energy on the same structures differed by 0.03 eV on average (0.5%).", "notes": ["The lone interstitial: In HSE06's charge +1 it brings the new bonds N5–Ga50 and N65–H293.", "In HSE06 the valence band of amorphous Si₃N₄ reaches into the gap of GaN, to 0.54 eV, so a level or a Fermi level under that lies in that band.", "With the passivant: None of the other charges that were tried gave HSE06 a deep level in that range. This cell can't show a shallow level.", "With the passivant: The defect may have further levels in its own layer's wider gap, since a charge whose orbital lies in the bands of GaN can't be kept on it here.", "With the passivant: In charge 0 it lies 0.1 Å into the amorphous Si₃N₄ from interface 1, the Ga face, (0001), of GaN under Si₃N₄."], "conventions": "Edges, levels and orbitals count from each functional's own valence edge of GaN, where that layer comes nearest to the bare defect, though a lone interstitial inside that layer counts from the edge at its own place. A built-in field makes that edge vary with depth, which moves any energy that changes the charge. A binding energy is what it takes to remove the passivant, and a reaction energy is negative where passivation gives energy off. An energy at an edge or at mid-gap has the Fermi level there in GaN, and each defect in its lowest held charge. Atoms keep their numbers in the clean stack, added ones follow those, and z runs across the layers. Each near atom is at its periodic image nearest the defect, so a bond may cross the cell's edge. An IAO charge is an atom's charge in our DFT code's intrinsic atomic orbitals.", "band_edges_eV": {"HSE06": {"GaN": {"valence": 0.0, "conduction": 3.21}, "amorphous Si₃N₄": {"valence": 0.54, "conduction": 4.98}}, "HISS": {"GaN": {"valence": 0.0, "conduction": 4.06}, "amorphous Si₃N₄": {"valence": 0.44, "conduction": 5.71}}, "TASK": {"GaN": {"valence": 0.0, "conduction": 3.11}, "amorphous Si₃N₄": {"valence": 0.62, "conduction": 5.13}}, "r²SCAN": {"GaN": {"valence": 0.0, "conduction": 2.36}, "amorphous Si₃N₄": {"valence": 0.6, "conduction": 4.15}}, "G₀W₀ from HSE06, in the bulk crystal, on HSE06's scale, with no like correction to the defect's levels": {"known_error": "G₀W₀'s edges aren't shown to be better than the hybrids'. It has no vertex terms or vibrations, its gap of Si is 1.41 eV, or 26% over the 1.12 measured at room temperature, and a start from r²SCAN made seven crystals' gaps 6 to 15% narrower.", "GaN": {"valence": -0.8, "conduction": 3.11}}}, "binding_energy_eV": {"against a free H atom": {"with both in charge 0": {"HSE06": 4.37, "HISS": 4.51, "r²SCAN": 4.21}, "at the valence edge": {"HSE06": 4.03, "HISS": 3.89, "r²SCAN": 4.21}, "at mid-gap": {"HSE06": 3.79, "HISS": 3.87, "r²SCAN": 3.66}, "at the conduction edge": {"HSE06": 2.19, "HISS": 1.84, "r²SCAN": 2.48}}, "against interstitial H, as found at one place 4.9 Å into the GaN": {"at the valence edge, where HSE06 gives that the charge +1": {"r²SCAN": 1.08}, "at mid-gap, where HSE06 gives that the charge +1": {"HSE06": 1.68, "r²SCAN": 1.71}, "at the conduction edge, where HSE06 gives that the charge +1": {"HSE06": 1.68, "r²SCAN": 1.71}}}, "reaction_energy_at_mid-gap_eV": {"exchanging atoms with H₂ molecules": {"HSE06": -1.53, "HISS": -1.61, "r²SCAN": -1.33}}, "effect on the gap of GaN": {"bare, it has a deep level in the gap; with the passivant, it is neutral across the gap": ["HSE06", "HISS", "r²SCAN"]}, "lowest_held_charges_as_the_Fermi_level_rises_through_that_gap": {"bare": {"HISS": ["+1", "0", "−1"], "TASK": ["+1", "0", "−1"], "r²SCAN": ["0", "−1"]}, "passivated": {"HSE06": ["0"], "HISS": ["0"], "r²SCAN": ["0"]}}, "charge_transition_levels_eV": {"bare": {"+1/0": {"HSE06": 0.34, "HISS": 0.62, "TASK": 0.09}, "0/−1": {"HSE06": 1.02, "HISS": 1.39, "TASK": 0.64, "r²SCAN": 0.63}}, "passivated": "No deep level was found."}, "agreement_of_the_functionals": {"spread_of_the_binding_energy_at_mid-gap": "0.21 eV, or 6% of HSE06's binding energy", "all_give_the_reaction_with_the_elements_one_sign": true, "all_give_one_effect_on_the_gap": true}, "bare_at_mid-gap_in_HSE06": [{"charge": "−1", "net_spin_moment_mu_B": 0, "atoms": [{"atom": "C293", "bonds_angstrom": {"Ga118": 1.9, "Ga147": 1.911, "Ga146": 1.922, "Ga149": 1.927}, "bond_angles_degrees": [105.6, 109.2, 109.3, 109.8, 110.7, 112.0], "iao_charge": -1.0}], "new_bonds_angstrom": {"Ga118–C293": 1.9, "Ga146–C293": 1.92, "Ga147–C293": 1.91, "Ga149–C293": 1.93}, "largest_move_of_a_host_atom_angstrom": {"within 5 Å": 0.05, "beyond": 0.03}, "localised_orbitals": [{"eV": 0.67, "spin": "both", "filling": 1.0, "share_on_the_near_atoms": 0.81, "largest_shares": {"C293": 0.31, "N243": 0.1, "Ga118": 0.08, "N104": 0.07}}, {"eV": 0.73, "spin": "both", "filling": 1.0, "share_on_the_near_atoms": 0.79, "largest_shares": {"Ga147": 0.08, "N134": 0.06, "N130": 0.05}}], "included_correction_for_periodic_images_eV": 0.11}], "passivated_in_HSE06": [{"charge": "0", "net_spin_moment_mu_B": 0, "atoms": [{"atom": "C293", "bonds_angstrom": {"Ga149": 1.906, "Ga147": 1.912, "Ga118": 1.914, "Ga146": 1.918}, "bond_angles_degrees": [106.5, 108.8, 109.2, 110.1, 111.0, 111.2], "iao_charge": -1.0}, {"atom": "H294", "bonds_angstrom": {"N253": 1.021}, "iao_charge": 0.31}], "new_bonds_angstrom": {"Ga118–C293": 1.91, "Ga146–C293": 1.92, "Ga147–C293": 1.91, "Ga149–C293": 1.91, "N253–H294": 1.02}, "largest_move_of_a_host_atom_angstrom": {"within 5 Å": 0.11, "beyond": 0.02}, "localised_orbitals": [{"eV": 0.22, "spin": "both", "filling": 1.0, "share_on_the_near_atoms": 0.51, "largest_shares": {"C293": 0.23, "N1": 0.07, "N5": 0.07, "Ga118": 0.06}}, {"eV": 0.3, "spin": "both", "filling": 1.0, "share_on_the_near_atoms": 0.49, "largest_shares": {"C293": 0.28, "Ga147": 0.07, "N134": 0.06, "N130": 0.05}}], "included_correction_for_periodic_images_eV": -0.01, "near_atoms_angstrom": {"Ga149": [0.79, -0.19, -0.89], "N253": [0.74, -0.24, 1.15], "C293": [-0.94, -0.7, -1.5], "H294": [0.94, 0.7, 1.5], "Si198": [-0.97, -0.69, 1.63], "N135": [1.29, 1.67, -1.2], "Ga147": [-2.28, 0.5, -0.84], "N238": [-2.33, 0.22, 1.1], "N243": [-1.18, -2.3, 1.12], "Ga146": [-1.41, -2.44, -0.85], "Si211": [2.04, -1.32, 1.77], "N262": [-0.81, -0.21, 3.32], "H156": [0.01, 2.92, 1.96], "Ga118": [-0.96, -0.72, -3.41], "N104": [0.84, -0.17, -4.02], "N275": [1.8, -1.32, 3.49], "N242": [1.39, 2.53, 3.13], "N240": [3.74, 1.71, 1.43], "Si229": [3.1, 2.51, 2.73]}}], "hydrogen's_vibrations_in_r²SCAN": {"charge": "0", "stretches_with_only_that_bond's_atoms_moving_per_cm": [{"bond": "N253–H294", "length_angstrom": 1.024, "with_H": {"harmonic": 3379, "anharmonic_fundamental": 3218}, "with_D": {"harmonic": 2469, "anharmonic_fundamental": 2383}}], "harmonic_modes_of_its_H_with_all_other_atoms_held_per_cm": [909, 1089, 3273], "their_zero_point_energy_eV": {"H": 0.327, "D": 0.231}}, "higher_forms_with_the_passivant": {"charge 0": {"r²SCAN": [{"eV_higher": 0.04, "net_spin_moment_mu_B": 0, "new_bonds_angstrom": {"Ga118–C293": 1.91, "Ga146–C293": 1.9, "Ga147–C293": 1.91, "Ga149–C293": 1.92, "N243–H294": 1.03}}, {"eV_higher": 0.73, "net_spin_moment_mu_B": 0, "new_bonds_angstrom": {"Ga118–C293": 1.91, "Ga146–C293": 1.92, "Ga147–C293": 1.89, "Ga149–C293": 1.93, "N238–H294": 1.02}}, {"eV_higher": 0.97, "net_spin_moment_mu_B": 0, "new_bonds_angstrom": {"Ga118–C293": 1.97, "Ga146–C293": 2.02, "Ga147–C293": 1.99, "Ga149–C293": 2.03, "C293–H294": 1.09}}, {"eV_higher": 1.06, "net_spin_moment_mu_B": 0, "new_bonds_angstrom": {"Ga118–C293": 2.0, "Ga146–C293": 2.01, "Ga147–C293": 2.01, "Ga149–C293": 1.99, "C293–H294": 1.09}}, {"eV_higher": 1.19, "net_spin_moment_mu_B": 0, "new_bonds_angstrom": {"Ga118–C293": 1.99, "Ga146–C293": 1.98, "Ga147–H294": 1.92, "Ga149–C293": 2.02, "C293–H294": 1.1}}, {"eV_higher": 1.55, "net_spin_moment_mu_B": 0, "new_bonds_angstrom": {"Ga118–C293": 1.92, "N130–H294": 1.02, "Ga146–C293": 1.91, "Ga146–H294": 1.93, "Ga147–C293": 1.95, "Ga149–C293": 1.94}, "broken_bonds_angstrom": {"N130–Ga146": 2.81}}, {"eV_higher": 1.64, "net_spin_moment_mu_B": 0, "new_bonds_angstrom": {"Ga118–C293": 1.92, "N123–H294": 1.02, "Ga146–C293": 1.94, "Ga147–C293": 1.95, "Ga149–C293": 1.89, "Ga149–H294": 1.88}, "broken_bonds_angstrom": {"N123–Ga149": 2.78}}, {"eV_higher": 1.79, "net_spin_moment_mu_B": 0, "new_bonds_angstrom": {"N104–H294": 1.02, "Ga118–C293": 1.87, "Ga118–H294": 1.85, "Ga146–C293": 1.95, "Ga147–C293": 1.94, "Ga149–C293": 1.95}, "broken_bonds_angstrom": {"N104–Ga118": 2.7}}, {"eV_higher": 1.89, "net_spin_moment_mu_B": 0, "new_bonds_angstrom": {"N104–H294": 1.03, "Ga118–C293": 1.87, "Ga146–C293": 1.94, "Ga147–C293": 1.93, "Ga149–C293": 1.93}}]}}, "charges_tried_and_not_held_with_the_passivant": {"HSE06": {"+1": "the charge or a change of bonds went elsewhere in the stack"}, "r²SCAN": {"+1": "the charge or a change of bonds went elsewhere in the stack"}}, "run_times": ["r²SCAN relaxation in our DFT code, 19 runs (292 to 293 atoms): 60 to 903 s each on 16 vCPUs (AMD EPYC, Intel Xeon).", "search of the defect's forms with the learned potential PET-MAD, 6 runs (292 to 293 atoms): 246 to 725 s each on 16 vCPUs (AMD EPYC, Intel Xeon).", "r²SCAN single point with a search for lower states in our DFT code, 4 runs (292 to 293 atoms): 124 to 408 s each on 16 vCPUs (AMD EPYC, Intel Xeon).", "r²SCAN rough single points on the proposed forms in our DFT code, 19 runs (292 to 293 atoms): 26 to 339 s each on 16 vCPUs (AMD EPYC, AMD EPYC 9755, AMD EPYC 9R45, Intel Xeon, Intel Xeon 6975P-C).", "r²SCAN relaxation in our DFT code, 42 runs (292 to 293 atoms): 12 to 39 s each on one H100.", "relaxations with a learned potential, and not DFT, 12 runs (292 to 293 atoms): 7 to 16 s each on one shared H100.", "r²SCAN single point with a search for lower states in our DFT code, 4 runs (292 to 293 atoms): 12 to 19 s each on one H100.", "HSE06 relaxation in our DFT code (292 atoms): 520 s on 16 vCPUs (AMD EPYC).", "HSE06 single point with a search for lower states in our DFT code (292 atoms): 599 s on 32 vCPUs (AMD EPYC).", "HSE06 relaxation in our DFT code, 9 runs (292 to 293 atoms): 17 to 71 s each on one H100.", "HSE06 single point with a search for lower states in our DFT code, 8 runs (292 to 293 atoms): 39 to 153 s each on one H100.", "HISS single point with a search for lower states in our DFT code, 4 runs (292 to 293 atoms): 65 to 119 s each on one H100.", "HISS single point with a search for lower states in our DFT code (292 atoms): 620 s on 32 vCPUs (AMD EPYC).", "TASK single point with a search for lower states in our DFT code, 3 runs (292 atoms): 13 to 31 s each on one H100.", "TASK single point with a search for lower states in our DFT code (292 atoms): 135 s on 16 vCPUs (AMD EPYC).", "r²SCAN displacements of hydrogen in our DFT code (293 atoms): 798 s on 16 vCPUs (Intel Xeon 6975P-C)."]}